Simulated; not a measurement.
{"formula": "C14H16O3", "space_group": "P2_1/m", "property": "band gap under pressure", "method": {"name": "r²SCAN+rVV10, from cells of slightly less and more volume with the shape and atoms relaxed, at 0 K", "program": "dft", "known_error": "In our tests of r²SCAN on nine mostly stiff crystals without moments, the gap's dE/d ln V was on average 1.0 eV from the measured one and its dE/dP 7 meV per GPa, though a soft crystal's error per GPa can be many times that."}, "notes": ["Its molecules, chains or layers are only weakly bound to one another, so the modulus, and any slope per GPa, is rough.", "The remaining notes are on the crystal's structure and ground state.", "In a crystal of molecules, the gap in r²SCAN+rVV10 was typically 35 to 45% narrower than by G₀W₀ in our tests."], "caution": "Some of these results are doubtful; see the notes after them.", "values": {"gap_slope_with_pressure_meV_per_GPa": -67.7, "gap_slope_with_log_volume_eV": 0.8, "least_direct_gap_slope_with_log_volume_eV": 0.5, "hydrostatic_bulk_modulus_GPa": 11.9}, "structure": {"cell": {"a": 6.44, "b": 6.536, "c": 13.557, "beta": 97.91}, "sites": [["C", "2e", 0.0571, 0.25, 0.1644], ["C", "2e", 0.0753, 0.25, 0.5943], ["C", "2e", 0.0748, 0.25, 0.2735], ["C", "2e", 0.0915, 0.25, 0.495], ["C", "2e", 0.1353, 0.25, 0.761], ["C", "2e", 0.2143, 0.25, 0.0054], ["C", "2e", 0.2613, 0.25, 0.1186], ["C", "2e", 0.6956, 0.25, 0.5668], ["C", "2e", 0.7101, 0.25, 0.4648], ["C", "2e", 0.8826, 0.25, 0.63], ["C", "2e", 0.903, 0.25, 0.4278], ["C", "2e", 0.9044, 0.25, 0.3214], ["C", "4f", 0.3889, 0.0575, 0.1522], ["H", "2e", 0.231, 0.25, 0.315], ["H", "2e", 0.243, 0.25, 0.4692], ["H", "2e", 0.3625, 0.25, 0.9745], ["H", "2e", 0.5469, 0.25, 0.5956], ["H", "2e", 0.5678, 0.25, 0.4116], ["H", "2e", 0.752, 0.25, 0.2754], ["H", "4f", 0.1256, 0.1141, 0.9784], ["H", "4f", 0.1793, 0.1113, 0.8036], ["H", "4f", 0.304, 0.5803, 0.1248], ["H", "4f", 0.4248, 0.0448, 0.2331], ["H", "4f", 0.4634, 0.5641, 0.8789], ["O", "2e", 0.2334, 0.25, 0.6721], ["O", "2e", 0.8854, 0.25, 0.1119], ["O", "2e", 0.9127, 0.25, 0.7308]], "relaxed_in": "r²SCAN+rVV10", "starting_structure": "a measured one from the Crystallography Open Database"}, "ground_state": {"method": "r²SCAN+rVV10", "program": "dft", "energy_above_hull_meV_per_atom": 194, "band_gap_eV": 2.08, "magnetic_order": "none"}, "notes_on_the_results": {"notes": ["With 2% less and more volume (steps of 0.02 in ln V), and the shape and atoms relaxed, the pressure changes by +0.26 and −0.21 GPa, which is a bulk modulus of 11.9 GPa. Each 1% of volume changes a by 0.35%, b by 0.44% and c by 0.17%, and the angles too.", "The r²SCAN+rVV10 gap changes by −16 meV when squeezed and by +16 meV when stretched, so dE/d ln V is 0.80 eV and dE/dP is −67.7 meV per GPa.", "The least direct gap changes by −10 meV when squeezed and by +10 meV when stretched, so its dE/d ln V is 0.50 eV and its dE/dP is −41.8 meV per GPa.", "In this method a strain lowers the structure's energy, so it is mechanically unstable, and these results are for it with its symmetry kept.", "A slope of under 1 eV in the volume is within the method's error, so even its sign is unsure."]}, "run_times": {"this_property": ["r²SCAN+rVV10 relaxation in a fixed cell, 9 runs (66 atoms, 72 k-points): from 15 s (1 step) to 1.9 min (8 steps) on 16 vCPUs (Intel Xeon), summing to 9.5 min.", "r²SCAN+rVV10 single point with band energies, 3 runs (66 atoms, bands at 45 k-points): from 8 s (18 k-points) to 27 s (24 k-points) on 16 vCPUs, summing to 54 s.", "Together these used 2.8 vCPU-hours."]}}